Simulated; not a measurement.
{"formula": "CoP3", "space_group": "Im-3", "property": "the thermal expansion, the Grüneisen parameter, and the volume and bulk modulus when warm", "method": {"name": "quasi-harmonic phonons, starting from the crystal as relaxed in r²SCAN", "program": "The DFT code; the learned potential PET-OMAD; the learned potential PET-MAD; the learned potential PET-OMat", "settings": {"functional": "r2SCAN", "axes": false}, "run_in": "r²SCAN", "by_quantity": ["bulk modulus: r²SCAN, Reuss's bound at 300 K", "Grüneisen parameter, linear thermal expansion: r²SCAN, quasi-harmonic to first order, at 300 K", "heat capacity: r²SCAN, quasi-harmonic to first order, at constant pressure, with the electrons' part, if any, at 300 K", "mean linear thermal expansion: r²SCAN, quasi-harmonic to first order"], "in_general": "Phonons at a few wavevectors are calculated with the crystal pulled and pushed, after relaxing it in the chosen functional. Grüneisen's relation gives the expansion, at the volume of 0 K. Further anharmonicity and magnetic disorder are left out. For 50 simple crystals at 300 K, PBEsol and r²SCAN were typically 5–10% off measurement, and one time in ten a quarter off (Adachi, 2009; Corruccini and Gniewek, 1961; others). The DFT code gives the forces and stresses. Our own scripts take the compliance and the phonons by finite differences, and sum over the modes. Learned potentials, on structures that they relaxed, usually guide the choice of wavevectors and swelling.", "caveats": ["Learned potentials only chose its wavevectors and screened its stability.", "This first-order formula was chosen here over the full quasi-harmonic one because it matched measured expansions better, and this crystal may have been among those compared."]}, "values": {"mean_linear_thermal_expansion_at_300_K_by_r²SCAN_in_10⁻⁶/K": 5.9, "mean_linear_thermal_expansion_from_300_to_1000_K_by_r²SCAN_in_10⁻⁶/K": 7.0, "mean_Grüneisen_parameter_at_300_K_by_r²SCAN": 1.16, "thermal_pressure_coefficient_at_300_K_by_r²SCAN_in_MPa/K": 2.7, "Reuss_bulk_modulus_at_300_K_by_r²SCAN_in_GPa": "152.4 (and 157.5 at 0 K without vibrations)", "heat_capacity_at_constant_pressure_at_300_K_by_r²SCAN_in_J/(K·mol_of_atoms)": 20.2, "volume_at_300_K_with_vibrations_by_r²SCAN_in_Å³_per_atom": "14.33 (and 14.21 without them)", "mean_linear_thermal_expansion_at_300_K_in_the_full_quasi-harmonic_approximation_by_r²SCAN_in_10⁻⁶/K": 6.0, "share_of_the_positive_part_of_the_expansion_at_300_K_that_modes_with_a_negative_Grüneisen_parameter_cancel_by_r²SCAN_in_%": 0}, "structure": {"cell": {"a": 7.69}, "sites": [["Co", "8c", 0.25, 0.25, 0.25], ["P", "24g", 0, 0.1455, 0.3479]], "relaxed_in": "r²SCAN", "starting_structure": "a measured one from the Crystallography Open Database"}, "notes_on_the_results": {"notes": ["Thermal expansion, quasi-harmonic to first order, in the DFT code with r²SCAN. The phonons are frozen waves at one special wavevector, in a supercell of 32 atoms, with the crystal pulled and pushed by up to 0.8%. The wavevectors were chosen by the learned potentials PET-OMAD and PET-MAD, which give 5.3 and 6.5 × 10⁻⁶/K for the mean coefficient, on structures that the potentials relaxed and DFT didn't. In our tests such a set typically missed a denser one's mean coefficient by 1%, and one time in ten by 4%.", "At 300 K the mean linear coefficient is 5.9 × 10⁻⁶/K. The mean coefficient is 1.5 at 100 K, 4.4 at 200 K, 6.5 at 400 K, 6.8 at 500 K, 7.1 at 700 K, 7.3 at 1000 K and 7.4 at 1300 K, and averages 7.0 from 300 to 1000 K. The modes and the stiffness are kept as at 0 K, so a real crystal's coefficient usually rises further when hot.", "At 300 K the coefficient is the mean Grüneisen parameter, 1.16, times the heat capacity, 2.33 J/(K cm³), over three times the bulk modulus, 154.0 GPa by Reuss's bound, all at the volume that zero-point motion gives at 0 K. The first two multiply to the thermal pressure coefficient, by which the pressure rises at fixed volume: 2.70 MPa/K. The full quasi-harmonic approximation, which lets the crystal soften as it swells and here, as a simplification, takes each frequency as a straight line in the strain, gives 6.0 × 10⁻⁶/K, which is no surer.", "The lowest third of the modes, at 220 cm⁻¹ on average and with 63% of their kinetic energy on P, have a Grüneisen parameter of 0.82, and add 1.6 × 10⁻⁶/K to the mean coefficient. For the middle third (347 cm⁻¹, 77% on P) those are 1.30 and 2.2, and for the highest (435 cm⁻¹, 85% on P) 1.44 and 2.1. In our test, a finer set of wavevectors typically moved such a parameter by under 0.1, but by up to 0.4, and a frequency by up to 6%. No mode at these wavevectors has a negative Grüneisen parameter.", "Zero-point motion changes the static crystal's volume by +0.57%, and warming to 300 K by a further +0.26%, which makes 14.33 Å³ per atom. That takes the bulk modulus from the static crystal's 157.5 GPa to 152.4. The heat capacity at 300 K is 20.1 J/(K·mol of atoms) at constant volume, and 20.2 at constant pressure.", "The calculated modes' frequencies follow, in cm⁻¹ at the volume of 0 K, with each one's Grüneisen parameter under an even pressure in brackets. At N: 143 (0.56), 143 (0.65), 154 (0.60), 170 (0.77), 198 (0.13), 208 (1.36), 220 (0.73), 229 (0.80), 240 (0.58), 246 (0.81), 247 (0.42), 251 (1.23), 255 (1.23), 255 (0.86), 278 (1.44), 278 (1.03), 286 (0.36), 290 (1.02), 291 (1.09), 304 (0.97), 318 (1.63), 335 (1.04), 339 (1.05), 345 (1.33), 367 (1.51), 374 (1.47), 374 (1.89), 376 (1.43), 384 (1.51), 384 (1.61), 388 (1.60), 395 (1.46), 397 (1.25), 399 (1.59), 400 (1.58), 401 (1.60), 409 (1.42), 412 (1.79), 416 (1.66), 421 (1.68), 437 (1.35), 451 (1.28), 463 (1.37), 466 (1.42), 466 (1.38), 472 (1.19), 473 (1.22), 476 (1.21).", "In DFT the crystal is stable at the wavevectors that were calculated, near the volume that zero-point motion gives it, and hasn't been tested elsewhere. The electrons are smeared by 0.25 eV, which can hide an instability that comes from states near the Fermi level. The crystal is stable throughout the zone in the learned potentials PET-OMAD, PET-MAD and PET-OMat, on structures that the potentials relaxed and DFT didn't. Left out are defects, melting and other changes of phase, and any anharmonicity beyond the modes' shift with strain."], "on_the_method": {"caveats": ["The wavevectors were chosen by the learned potentials PET-OMAD and PET-MAD, which give 5.3 and 6.5 × 10⁻⁶/K for the mean coefficient, on structures that the potentials relaxed and DFT didn't. In our tests such a set typically missed a denser one's mean coefficient by 1%, and one time in ten by 4%.", "For the middle third (347 cm⁻¹, 77% on P) those are 1.30 and 2.2, and for the highest (435 cm⁻¹, 85% on P) 1.44 and 2.1. In our test, a finer set of wavevectors typically moved such a parameter by under 0.1, but by up to 0.4, and a frequency by up to 6%."]}}, "run_times": {"this_calculation": ["The learned potential PET-OMAD, relaxation, and quasi-harmonic phonons in supercells (16-atom unit cell): 71 s on 4 vCPUs (AMD EPYC).", "The learned potential PET-MAD, relaxation, and quasi-harmonic phonons in supercells (16-atom unit cell): 73 s on 4 vCPUs (AMD EPYC).", "The learned potential PET-OMat, relaxation, and quasi-harmonic phonons in supercells (16-atom unit cell): 72 s on 4 vCPUs (AMD EPYC).", "r²SCAN single point, 16 runs: from 5 s (16 atoms, 6×6×6 k-mesh) to 7.4 min (32 atoms, 75 k-points, 538 eV cutoff) on 4 vCPUs, summing to 34 min.", "r²SCAN single point, 18 runs (32 atoms, 75 k-points, 538 eV cutoff): 46 s to 1.8 min each on 16 vCPUs, summing to 20 min.", "r²SCAN single point, 2 runs (32 atoms, 75 k-points, 538 eV cutoff): 7 s each on one H100 GPU.", "Together these used 7.7 vCPU-hours and 14 s of an H100."]}}